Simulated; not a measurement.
{"fragment": "CF2CO", "formula": "C2OF2", "face": "Ir(211)", "about": "Part of a network of reactions for the thermal atomic layer deposition of Ir on itself. The slab was cut from the crystal at rev-vdW-DF2's lattice (a = 3.859 Å), and is 8.5 Å thick, with its lowest 50% of atoms held. It has (111) terraces three atoms wide, between (100) steps. In rev-vdW-DF2's tests of this slab with Cl, CO and an adatom, a finer k-mesh than the energies' moved an energy of adsorption by up to 0.008 eV (0.4%), a wider cell (where the site was the same) by 0.009 eV (0.5%), and more held layers by 0.02 eV (1.2%), where the percentages are of those energies' mean size.", "method": "Plane-wave PAW DFT. rev-vdW-DF2 made the structures and vibrations, from starts that learned potentials proposed, and r²SCAN+rVV10, optB88-vdW and RPBE are single points on those structures. optB88-vdW is close kin to rev-vdW-DF2, so their agreement shows little, and RPBE has no dispersion, so it binds large fragments too weakly. A star marks what is adsorbed. Each fragment is alone in its cell on a clean face, where a film that grows is crowded and rough. Energies are electronic, with no zero-point energy unless they say so. The slab is Ir72, with its lowest 36 atoms held, in a cell of 1.09 nm² by 25 Å, with a dipole correction. Its k-mesh is 2×2 shifted for structures and 3×3 shifted for energies, which are extrapolated from a Gaussian smearing of 0.2 eV. Each energy had a search for lower electronic states. rev-vdW-DF2's also tested for a magnet, and the other methods have spin only where it found one. Free molecules and solids were relaxed in rev-vdW-DF2 too, in cells and meshes of their own, and each method has one cutoff for them and the slab. Atoms count as bonded within 1.22 times the sum of their covalent radii plus 0.1 Å, and hollows of different stacking aren't told apart. Wavenumbers are with the slab held still, so by the reduced mass the stretch of a bond to one of its atoms is too low, by up to about half where that atom is much the lighter.", "search": "The learned potential PET-MAD relaxed 112 starts, which were made by docking it at random sites. It then tried 96 changes to the lowest. Another learned potential relaxed 144 more starts. DFT relaxed 5 of the proposed structures.", "known_errors": ["Against 9 binding energies of H, O and small molecules on Ru, Rh and Ir, derived from measurements, the mean absolute error was 0.33 eV (29% of the mean size) in rev-vdW-DF2, 0.49 (43%) in r²SCAN+rVV10, 0.33 (29%) in optB88-vdW and 0.29 (25%) in RPBE. In rev-vdW-DF2, all of them were too strong. RPBE's error is mostly that of NH₃ and two alkanes, which it binds too weakly or not at all. In rev-vdW-DF2, 7 differences between them of over 0.2 eV (0.61 on average) were 25% off, and 100% had the right sign. So rev-vdW-DF2 missed our pass mark (0.2 eV and 25%, with differences under 50% off and 85% right in sign). Trends between faces are barely tested. No measured case had a halogen, a precursor or a large ligand, or was on Mo or a compound.", "A random 75 early fragments were searched again, about three times as hard and from another seed. In rev-vdW-DF2 that found a state over 0.1 eV lower (3% of a mean formation energy) in 6 of them, by at most 0.8 eV. The larger ones among them had had about 50 to 65 starts on PET-MAD, where later ones have 112."], "first_starts_that_became_something_else_on_PET-MAD": {"CF2* + CO*": 1}, "adsorption_energy_eV": {"reaction": "CF2CO(g) → CF2CO*", "rev-vdW-DF2": -3.41, "r²SCAN+rVV10": -4.0, "optB88-vdW": -3.28, "RPBE": -2.12, "range": "1.88 eV, 59% of their mean size (0.72 eV without RPBE)", "signs": "agree"}, "formation_energy_eV": {"reaction": "H2O(g) + 2 CH4(g) + 2 HF(g) → CF2CO* + 6 H2(g)", "rev-vdW-DF2": 3.28, "r²SCAN+rVV10": 3.33, "optB88-vdW": 3.28, "RPBE": 4.87, "range": "1.59 eV, 43% of their mean size (0.05 eV without RPBE)", "signs": "agree"}, "desorption": {"about": "Whole, by detailed balance with an ideal gas, assuming that every collision sticks with no barrier, on 15 sites a nm². It may react sooner. The adsorbate's atoms vibrate harmonically on a rigid slab, with imaginary modes and those under 50 cm⁻¹ raised to that, which understates the entropy of what is loosely bound.", "°C": [200, 300, 400], "rev-vdW-DF2_zero_point_change_on_adsorbing_eV": 0.04, "free_energy_of_adsorption_at_10_Pa_eV": {"rev-vdW-DF2": [-1.93, -1.63, -1.32], "r²SCAN+rVV10": [-2.52, -2.22, -1.91], "optB88-vdW": [-1.81, -1.5, -1.2], "RPBE": [-0.65, -0.34, -0.04]}, "log10_rate_constant_per_s": {"rev-vdW-DF2": [-16.6, -10.4, -6.0], "r²SCAN+rVV10": [-22.9, -15.6, -10.4], "optB88-vdW": [-15.3, -9.3, -5.1], "RPBE": [-2.9, 0.9, 3.6], "range": [20.0, 16.5, 14.0], "range_without_RPBE": [7.6, 6.3, 5.3]}}, "in_rev-vdW-DF2": {"bonded": "O to 2 Ir; C to 2 Ir; C to 1 Ir", "bonds_to_the_slab_Å": {"O1–Ir(s)": [2.12, 2.12], "C2–Ir(s)": [2.09, 2.09], "C3–Ir(s)": [2.07]}, "own_bonds_Å": {"O1–C2": 1.39, "C2–C3": 1.5, "C3–F4": 1.37, "C3–F5": 1.37}, "bader_charge_e": -0.84, "bader_charges_e": {"O1": -0.93, "C2": 0.31, "C3": 1.03, "F4": -0.63, "F5": -0.62}, "work_function_eV": {"clean": 5.53, "with_it": 5.79}, "d_band_centre_of_the_bonded_atoms_when_clean_eV": -2.1, "largest_move_of_a_slab_atom_Å": 0.14, "wavenumbers_cm-1": "75 165 184 262 293 346 365 420 562 596 781 878 923 978 1131", "poses_and_their_eV_above_it_on_the_structures_mesh": [["O to 2 Ir; C to 2 Ir; C to 1 Ir", 0.0], ["C to 1 Ir (×2)", 0.05], ["O to 1 Ir; C to 1 Ir (×2)", 0.2], ["O to 1 Ir; C to 2 Ir; C to 1 Ir", 0.25], ["O to 1 Ir; C to 3 Ir; C to 1 Ir", 0.41]], "structure_Å": "O1 0.00 0.00 1.12; C2 0.74 0.91 0.37; C3 1.56 1.91 1.13; F4 0.80 2.71 1.96; F5 2.49 1.33 1.95; Ir(s) -1.83 0.06 0.05; Ir(s) 0.42 -1.78 0.05; Ir(s) -0.26 1.82 -1.22; Ir(s) 1.84 0.11 -1.22; Ir(s) 2.25 2.75 -0.63"}, "run_times": ["a search for a fragment's poses with the learned potential PET-MAD (77 atoms): 485 s on 16 vCPUs (Intel Xeon).", "relaxations with a learned potential, and not DFT (77 atoms): 13 s on one shared H100.", "rev-vdW-DF2 relaxation of a slab, 6 runs (72 to 77 atoms): 37 to 134 s each on 16 vCPUs (AMD EPYC).", "rev-vdW-DF2 single point on a slab, with a search for lower electronic states, 4 runs (72 to 77 atoms): 23 to 615 s each on 16 vCPUs (AMD EPYC, Intel Xeon).", "r²SCAN+rVV10 single point on a slab, with a search for lower electronic states, 2 runs (72 to 77 atoms): 120 to 285 s each on 16 vCPUs (AMD EPYC, Intel Xeon).", "optB88-vdW single point on a slab, with a search for lower electronic states, 2 runs (72 to 77 atoms): 48 to 157 s each on 16 vCPUs (AMD EPYC, Intel Xeon).", "RPBE single point on a slab, with a search for lower electronic states, 2 runs (72 to 77 atoms): 37 to 59 s each on 16 vCPUs (AMD EPYC).", "rev-vdW-DF2 force constants of an adsorbate by finite differences in the DFT code (77 atoms): 510 s on 16 vCPUs (AMD EPYC)."]}